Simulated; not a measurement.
{"step": "CHCCCHCHO* + O* → CHCCCHCO* + OH*", "face": "Ir(100)", "about": "Part of a network of reactions for the thermal atomic layer deposition of Ir on itself. The slab was cut from the crystal at rev-vdW-DF2's lattice (a = 3.859 Å), and is 7.7 Å thick, with its lowest 60% of atoms held. In rev-vdW-DF2 its surface energy is 22% above that of the lowest face that was tried, (111). In rev-vdW-DF2's tests of this slab with Cl, CO and an adatom, a finer k-mesh than the energies' moved an energy of adsorption by up to 0.009 eV (0.5%), a wider cell (where the site was the same) by 0.02 eV (0.9%), and more held layers by 0.06 eV (3.3%), where the percentages are of those energies' mean size. This face is as it was cut. A real clean Ir(100) takes on a denser, nearly hexagonal top layer, which many adsorbates undo, and which wasn't calculated.", "method": "Plane-wave PAW DFT in our DFT code. rev-vdW-DF2 made the structures and vibrations, from starts that learned potentials proposed, and r²SCAN+rVV10, optB88-vdW and RPBE are single points on those structures. optB88-vdW is close kin to rev-vdW-DF2, so their agreement shows little, and RPBE has no dispersion, so it binds large fragments too weakly. A star marks what is adsorbed. Each fragment is alone in its cell on a clean face, where a film that grows is crowded and rough. Energies are electronic, with no zero-point energy unless they say so. The slab is Ir80, with its lowest 48 atoms held, in a cell of 1.19 nm² by 25 Å, with a dipole correction. Its k-mesh is 2×2 shifted for structures and 3×3 shifted for energies, which are extrapolated from a Gaussian smearing of 0.2 eV. Each energy had a search for lower electronic states. rev-vdW-DF2's also tested for a magnet, and the other methods have spin only where it found one. Wavenumbers are with the slab held still, so by the reduced mass the stretch of a bond to one of its atoms is too low, by up to about half where that atom is much the lighter. Reactants and products are each at their lowest found, and apart, from runs that aren't among those timed here. Atoms count as bonded within 1.22 times the sum of their covalent radii plus 0.1 Å, and hollows of different stacking aren't told apart.", "search": "The learned potential PET-MAD began 18 scans and 40 guesses with the bonds half made, and refined the lowest, which it also tried at 24 other places. Another learned potential climbed from 32 copies of the lowest tops. DFT tried 3 of the lowest paths, and a lower one may exist. Moves between sites and conformers are taken to be faster than the step. One calculator jumped between all these structures, which is the likely cause of any warning on its trajectory's energy.", "known_errors": ["Against 15 barriers of small molecules on Ru, Rh, Ir and NiAl, derived from measurements (three are those of functionals that match molecular beams, one of them RPBE), the mean absolute error was 0.41 eV (46% of the mean size) in rev-vdW-DF2, 0.50 (55%) in r²SCAN+rVV10, 0.35 (39%) in optB88-vdW and 0.16 (18%) in RPBE. On average rev-vdW-DF2 put the 7 from the gas 0.56 eV (77%) too low, the 5 splittings on the surface 0.29 eV (31%) too low and the 3 recombinations 0.28 eV (22%) too high. In rev-vdW-DF2, 29 differences between them of over 0.2 eV (0.87 on average) were 58% off, and 86% had the right sign. So rev-vdW-DF2 missed our pass mark (0.2 eV and 25%, with differences under 50% off and 85% right in sign). RPBE met it. Trends between faces are barely tested. No measured case had a halogen, a precursor or a large ligand, or was on Mo or a silicide.", "A random 162 steps were searched again on PET-MAD alone, about three times as hard and from another seed. In rev-vdW-DF2 its top was over 0.1 eV lower (about 14% of a typical barrier) in 24, and that much higher in 11. Only 10 of the lower ones were converged saddles that lead to the products, and those were at most 0.5 eV lower.", "As a test of the program alone, VASP made r²SCAN+rVV10 single points on the same structures for 1099 steps of smaller fragments without spin. Its barriers differed from our DFT code's by a mean 0.004 eV (0.6% of their mean size), and by at most 0.03."], "outcome": "The top is a saddle that was converged on DFT's forces, with a negative curvature along its mode. DFT relaxations from its two sides gave the structures before and after it. Those could stop at 0.05 eV/Å, so either may be a shelf and no true minimum.", "top_above_the_reactants_eV": {"rev-vdW-DF2": 1.1, "r²SCAN+rVV10": 1.13, "optB88-vdW": 1.18, "RPBE": 1.22, "range": "0.12 eV, 10% of their mean size (0.08 eV without RPBE)"}, "reaction_energy_eV": {"rev-vdW-DF2": -0.33, "r²SCAN+rVV10": -0.34, "optB88-vdW": -0.31, "RPBE": -0.47, "range": "0.16 eV, 44% of their mean size (0.03 eV without RPBE)", "signs": "agree"}, "rates": {"about": "By transition-state theory, at kT/h over the highest in free energy of the top and the two sides, with no tunnelling, diffusion or count of equivalent paths. Where two fragments meet, a constant is per site, and is to be multiplied by both coverages. The adsorbate's atoms vibrate harmonically on a rigid slab, with imaginary modes and those under 50 cm⁻¹ raised to that, which understates the entropy of what is loosely bound.", "°C": [200, 300, 400], "forward": {"rev-vdW-DF2_zero_point_change_to_the_top_eV": -0.15, "rev-vdW-DF2_prefactor_over_the_top_at_300_°C_per_s": "6.8e+12", "log10_rate_constant_per_s": {"rev-vdW-DF2": [2.6, 4.4, 5.7], "r²SCAN+rVV10": [2.4, 4.2, 5.6], "optB88-vdW": [1.9, 3.8, 5.2], "RPBE": [1.4, 3.5, 4.9], "range": [1.2, 0.9, 0.8], "range_without_RPBE": [0.7, 0.6, 0.5]}}, "backward": {"rev-vdW-DF2_zero_point_change_to_the_top_eV": -0.14, "rev-vdW-DF2_prefactor_over_the_top_at_300_°C_per_s": "9.1e+11", "log10_rate_constant_per_s": {"rev-vdW-DF2": [-1.8, 0.6, 2.3], "r²SCAN+rVV10": [-2.3, 0.2, 2.0], "optB88-vdW": [-2.4, 0.1, 1.9], "RPBE": [-4.6, -1.7, 0.3], "range": [2.8, 2.3, 2.0], "range_without_RPBE": [0.6, 0.5, 0.4]}}}, "in_rev-vdW-DF2": {"apart": {"CHCCCHCHO*": "C to 2 Ir (×3); C to 1 Ir (×2); O to 1 Ir", "O*": "O to 2 Ir", "CHCCCHCO*": "C to 2 Ir (×3); C to 1 Ir (×2)", "OH*": "O to 2 Ir"}, "along_the_path": {"before": {"eV_against_the_top_on_the_structures_mesh": -1.18, "parting_C7–H8_Å": 1.1, "forming_H8–O10_Å": 3.05, "bonded": "C to 2 Ir (×3); C to 1 Ir (×2); O to 1 Ir; O to 2 Ir"}, "top": {"eV_against_the_top_on_the_structures_mesh": 0.0, "parting_C7–H8_Å": 1.41, "forming_H8–O10_Å": 1.21, "bonded": "C to 2 Ir (×4); C to 1 Ir; O to 1 Ir; O to 2 Ir"}, "after": {"eV_against_the_top_on_the_structures_mesh": -1.66, "parting_C7–H8_Å": 2.3, "forming_H8–O10_Å": 1.02, "bonded": "C to 2 Ir (×3); C to 1 Ir (×2); O to 2 Ir"}}, "at_the_top": {"bonds_to_the_slab_Å": {"C1–Ir(s)": [2.1, 2.11], "C3–Ir(s)": [2.18, 2.24], "C4–Ir(s)": [2.12, 2.15], "C5–Ir(s)": [2.32], "C7–Ir(s)": [2.22, 2.48], "O9–Ir(s)": [1.99], "O10–Ir(s)": [2.02, 2.05]}, "own_bonds_Å": {"C1–C3": 1.41, "C3–C4": 1.35, "C4–C5": 1.46, "C5–C7": 1.45, "C7–O9": 1.33, "H8–O10": 1.21}, "bader_charge_e": -1.39, "bader_charges_e": {"C1": -0.16, "C3": -0.24, "C4": -0.18, "C5": -0.03, "C7": 0.38, "O9": -0.94, "O10": -0.87}, "work_function_eV": {"clean": 5.81, "with_it": 5.28}, "d_band_centre_of_the_bonded_atoms_when_clean_eV": -2.02, "largest_move_of_a_slab_atom_Å": 0.16, "wavenumbers_cm-1": "1398i 171 197 237 280 328 353 359 376 393 396 402 475 500 523 571 666 740 773 805 968 1020 1099 1145 1188 1236 1393 1639 3032 3083", "structure_Å": "C1 0.00 0.00 1.57; H2 -0.01 -0.58 2.50; C3 -0.02 1.41 1.53; C4 -0.08 2.76 1.66; C5 -0.78 3.96 2.09; H6 -1.64 3.87 2.75; C7 -0.06 5.22 1.94; H8 -0.22 6.61 1.93; O9 1.27 5.16 1.99; O10 -0.02 7.73 1.52; Ir(s) -1.38 -0.39 0.02; Ir(s) 1.39 -0.38 0.04; Ir(s) -1.43 2.33 0.05; Ir(s) 1.37 2.37 0.16; Ir(s) -1.35 5.08 0.14; Ir(s) 1.50 5.08 0.02; Ir(s) -1.42 7.82 0.07; Ir(s) 1.44 7.82 0.08"}}, "notes_on_the_results": {"doubts": ["The minimum just after the top lies 0.24 eV below the products apart, so the way back from there is that much higher."]}, "run_times": ["a search for a fragment's poses with the learned potential PET-MAD (89 atoms): 1,116 s on 16 vCPUs (Intel Xeon).", "a search for a step's saddles with the learned potential PET-MAD (90 atoms): 1,686 s on 16 vCPUs (Intel Xeon).", "rev-vdW-DF2 search for a saddle and its ends in our DFT code, with the learned potential PET-MAD choosing the steps, 2 runs (90 atoms): 807 to 1,743 s each on 16 vCPUs (AMD EPYC).", "rev-vdW-DF2 relaxation of a slab in our DFT code (80 atoms): 58 s on 16 vCPUs (Intel Xeon).", "rev-vdW-DF2 single point on a slab in our DFT code, with a search for lower electronic states, 3 runs (80 to 90 atoms): 29 to 641 s each on 16 vCPUs (AMD EPYC, Intel Xeon).", "r²SCAN+rVV10 single point on a slab in our DFT code, with a search for lower electronic states, 2 runs (80 to 90 atoms): 193 to 709 s each on 16 vCPUs (AMD EPYC, Intel Xeon).", "optB88-vdW single point on a slab in our DFT code, with a search for lower electronic states, 2 runs (80 to 90 atoms): 49 to 204 s each on 16 vCPUs (AMD EPYC, Intel Xeon).", "RPBE single point on a slab in our DFT code, with a search for lower electronic states, 2 runs (80 to 90 atoms): 56 to 100 s each on 16 vCPUs (AMD EPYC, Intel Xeon).", "searches for saddles and their ends with a learned potential, and not DFT (90 atoms): 17 s on one shared H100.", "rev-vdW-DF2 force constants of an adsorbate by finite differences in our DFT code, 2 runs (90 atoms): 900 to 1,550 s each on 16 vCPUs (AMD EPYC, Intel Xeon)."]}